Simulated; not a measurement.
{"formula": "La21Cr8C12Sb7", "space_group": "Fm-3m", "property": "electric field gradients and quadrupole couplings", "method": {"name": "r²SCAN", "program": "dft", "known_error": "In our tests on 74 crystals, none a known magnet or with a U, 83 quadrupole couplings lay typically 10% from the measured ones, but small ones can be far off, and in four salts with nearly degenerate d orbitals Fe's Mössbauer splittings were mostly 1.6 to 3 times too large."}, "notes": ["The gradients are for atoms at rest. Vzz is the tensor's principal value of largest size. A coupling is the size of eQVzz/h, for the isotope's tabulated quadrupole moment Q (Stone, IAEA, INDC(NDS)-0833, 2021). A site's number counts its element's sites in the structure's order.", "Spin–orbit coupling is left out, which can move the gradients at and beside Sb. In our tests it moved some heavy elements' by next to nothing, and Bi's in Bi₂Se₃ by over half.", "The remaining notes are on the crystal's structure and ground state.", "r²SCAN can give a metal moments that are too large, or that the real one lacks, and can choose the wrong order."], "caution": "Some of these results are doubtful; see the notes after them.", "values": {"sites": {"La1": {"Vzz_1e21_V_per_m2": 0.0}, "La2": {"Vzz_1e21_V_per_m2": -6.16, "asymmetry": 0.0, "isotope": "139La", "quadrupole_coupling_size_MHz": 30.7, "highest_NQR_line_MHz": 6.58}, "La3": {"Vzz_1e21_V_per_m2": 4.1, "asymmetry": 0.15, "isotope": "139La", "quadrupole_coupling_size_MHz": 20.4, "highest_NQR_line_MHz": 4.37}, "Cr": {"Vzz_1e21_V_per_m2": 5.48, "asymmetry": 0.0, "isotope": "53Cr", "quadrupole_coupling_size_MHz": 19.9, "highest_NQR_line_MHz": 9.94}, "C": {"Vzz_1e21_V_per_m2": 1.43, "asymmetry": 0.58}, "Sb1": {"Vzz_1e21_V_per_m2": 0.0}, "Sb2": {"Vzz_1e21_V_per_m2": 2.11, "asymmetry": 0.11, "Vzz_axis": "along ⟨100⟩ (towards a neighbouring La)", "isotope": "121Sb", "quadrupole_coupling_size_MHz": 27.7, "highest_NQR_line_MHz": 8.3}}}, "structure": {"cell": {"a": 16.569}, "sites": [["La", "4a", 0, 0, 0], ["La", "32f", 0.1351, 0.1351, 0.1351], ["La", "48i", 0.5, 0.1702, 0.1702], ["Cr", "32f", 0.3041, 0.3041, 0.3041], ["C", "48g", 0.1054, 0.25, 0.25], ["Sb", "4b", 0.5, 0.5, 0.5], ["Sb", "24e", 0.2091, 0, 0]], "relaxed_in": "r²SCAN", "starting_structure": "a guess, made by putting other elements into another crystal's structure, and relaxing or resizing it with learned potentials"}, "ground_state": {"method": "r²SCAN", "program": "dft", "energy_above_hull_meV_per_atom": 0, "magnetic_order": "ferrimagnetic", "kind_of_order_is_decided_in_this_method": false}, "notes_on_the_results": {"notes": ["At La2, La3, Cr and C, a coarser mesh of k-points may change the gradient by up to a quarter, or by 0.04 × 10²¹ V/m² where it is small.", "The gradients are those of the magnetic state, whose order, uneven filling of the orbitals or slight distortion can give a site a gradient or an asymmetry that the structure's symmetry forbids. Where it makes a site's atoms differ, the largest is given. Vzz runs from +4.67 to +5.48 at Cr and from +1.35 to +1.43 at C. An NQR line leaves out the hyperfine field of that order, which would split it.", "The remaining notes are on the crystal's structure and ground state.", "The magnetic order is undecided, since the runs disagree on how the lowest states rank.", "In its magnetic order, a distortion shifts atoms by up to 0.01 Å, which is averaged out in the structure that is given."]}, "run_times": {"this_property": ["r²SCAN single point with electric field gradients, 6 runs (48 atoms, spin-polarised): from 4.6 min to 11 min (both of those: 4×4×4 k-mesh) on 16 vCPUs (Intel Xeon), summing to 52 min.", "r²SCAN single point (48 atoms, 5×5×5 k-mesh, spin-polarised): 12 min on 16 vCPUs (Intel Xeon).", "Together these used 17 vCPU-hours."]}}